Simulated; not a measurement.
{"formula": "Sc3Au2In", "space_group": "P-3m1", "property": "Mössbauer parameters", "of": {"nucleus": "197Au"}, "method": {"name": "r²SCAN", "program": "dft", "known_error": "Those of linear gold(I) were 11 to 38% too small, and those of square-planar gold(III) up to 1.9 mm/s off, most of all where the measured one is near zero."}, "notes": ["Spin–orbit coupling is left out, which can move the gradients at and beside Au and In. In our tests it moved some heavy elements' by next to nothing, and Bi's in Bi₂Se₃ by over half.", "The line was fitted to shifts from −1.47 to +2.45 mm/s, so one outside that range may be further off."], "caution": "The crystal's structure or ground state is in some doubt; see the notes after the results.", "structure": {"cell": {"a": 4.821, "c": 6.027}, "sites": [["Sc", "1a", 0, 0, 0], ["Sc", "2d", "1/3", "2/3", 0.2921], ["Au", "2d", "1/3", "2/3", 0.7763], ["In", "1b", 0, 0, 0.5]], "relaxed_in": "r²SCAN", "starting_structure": "a guess, made by putting other elements into another crystal's structure, and relaxing or resizing it with learned potentials"}, "values": {"sites": {"Au": {"isomer_shift_mm_per_s": null, "quadrupole_splitting_mm_per_s": 0.17, "Vzz_1e21_V_per_m2": 1.63, "asymmetry": 0, "Vzz_axis": "along c (towards a neighbouring Sc)"}}}, "ground_state": {"method": "r²SCAN", "program": "dft", "energy_above_hull_meV_per_atom": 2, "magnetic_order": "none"}, "notes_on_the_results": {"notes": ["The parameters are for atoms at rest. Velocities are for the γ ray of 77.3 keV. The splitting has the sign of eQVzz, for the ground level's tabulated quadrupole moment Q of +547 mb (Stone, IAEA, INDC(NDS)-0833, 2021).", "At Au the isomer shift comes out as +5.57 mm/s.", "By Löwdin's projections in the DFT code, Au's d orbitals hold 9.57 electrons, and dxy + dx²−y² − (dxz + dyz)/2 − dz² is −0.02, with z along the axis of Vzz. These counts move charge from anions to cations, so they compare only between sites with like neighbours, and to about 0.03 electron. A positive imbalance makes Vzz more positive, but uneven p orbitals, which aren't counted, often outweigh it.", "The isomer shift is against a source in Pt, from the density at the nucleus by a straight line that is fitted to the measured shifts of 12 sites. It misses those by nearly a fifth of their range, so the shift isn't given as a value.", "The remaining notes are on the crystal's structure and ground state.", "Learned potentials relaxed some other structures of this formula and put them higher, and DFT didn't calculate them, so one may still be lower."]}, "run_times": {"this_property": ["r²SCAN single point with electric field gradients (6 atoms, 3,888 k-points): 2.6 min on 4 vCPUs (Intel Xeon).", "r²SCAN single point with electric field gradients on a coarser k-mesh as a check (6 atoms, 1,764 k-points): 26 s on 4 vCPUs (Intel Xeon).", "r²SCAN single point (6 atoms, 800 k-points): 16 s on 4 vCPUs (AMD EPYC).", "Together these used 13 vCPU-minutes."]}}